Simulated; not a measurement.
{"formula": "LaIrP", "space_group": "I4_1md", "property": "phonon-limited electrical resistivity", "method": {"name": "Harmonic phonons and their coupling to the electrons by linear response in PBEsol, with spin–orbit coupling, and then the Boltzmann equation, whose result our own script scales to the converged plasma energy", "program": "dft", "known_error": "In our tests on 16 heavy metals it gave 0.6 to 1.3 times the measured resistivities, and typically 0.85 times."}, "notes": ["The mesh of phonons stands for a supercell 11 Å wide. The electrons' smearing of 0.4 eV, with which the phonons were calculated, can hide a weak charge-density wave. For the sums over the Fermi surface, the phonons and their coupling were interpolated onto a much denser mesh.", "The resistivity that is given without an axis is the inverse of the conductivity's mean over directions, the mean free path is a mean too, and the plasma energy a root mean square.", "In our tests on 19 superconductors, which were without spin–orbit coupling, λ in PBEsol missed the value inferred from experiment by a factor of 1.4 on average.", "It's in PBEsol since we don't run r²SCAN's linear response with spin–orbit coupling.", "The remaining notes are on the crystal's structure and ground state.", "A real form can lie above another if it is made at high pressure or temperature. DFT can also misrank two forms, as r²SCAN puts rutile above anatase, and hcp Co above bcc."], "caution": "Some of these results are doubtful; see the notes after them.", "values": {"resistivity_300K_microohm_cm": 130, "resistivity_by_axis_300K_microohm_cm": {"a": 130, "c": 140}, "resistivity_rise_300K_percent_per_K": 0.35, "resistivity_77K_microohm_cm": 24, "resistivity_of_8nm_wire_along_best_of_three_axes_300K_microohm_cm": 140, "current_weighted_mean_free_path_300K_nm": 1.8, "drude_lifetime_300K_fs": 4.6, "electronic_thermal_conductivity_by_wiedemann_franz_300K_W_per_m_K": 5.6, "plasma_energy_eV": 2.9, "plasma_energy_by_axis_eV": {"a": 3.0, "c": 2.6}, "root_mean_square_fermi_speed_1e6_m_per_s": 0.32, "states_of_both_spins_at_fermi_level_per_eV_per_atom": 0.62, "electron_phonon_coupling_lambda": 0.9, "transport_electron_phonon_coupling": 0.98, "phonon_energy_below_which_half_of_the_transport_coupling_lies_meV": 12, "phonon_energy_below_which_half_of_the_resistivity_at_77K_lies_meV": 11}, "measured": ["Measured: electron–phonon coupling constant 0.67 (by McMillan's formula, review quoting the group's 2014 measurements).", "Measured: electron–phonon coupling constant 0.67."], "structure": {"cell": {"a": 4.161, "c": 14.307}, "sites": [["La", "4a", 0, 0, 0], ["Ir", "4a", 0, 0, 0.4115], ["P", "4a", 0, 0, 0.5788]], "relaxed_in": "r²SCAN", "starting_structure": "a calculated one from the Materials Project"}, "ground_state": {"method": "r²SCAN", "program": "dft", "energy_above_hull_meV_per_atom": 36, "magnetic_order": "none"}, "notes_on_the_results": {"notes": ["The values aren't for the structure given, but for the one to which it relaxes again in PBEsol without spin–orbit coupling, where its volume is 2.8% smaller.", "In μΩ cm, the resistivity is 1207 times the transport coupling, λ_tr, over the square of the plasma energy in eV, times 0.97 for how fully 300 K excites the phonons, and times 0.94 for the rest: the current favours the states that scatter least, and the bands change within kT of the Fermi level. The rise with temperature and the value at 77 K are by Ziman's formula, which at 77 K lay 10 to 80% above the full Boltzmann equation in our tests.", "The mean free path is so short that a real crystal's resistivity would begin to saturate, below the value given. The wire is a square one along a, the best of three directions at right angles, whose walls scatter every electron diffusely. Wires in other directions may differ: in our two tests on cubic metals, they gave up to 7% more in NiAl, and about twice as much in ReO₃.", "The mean free path isn't scaled to the converged plasma energy, and its convergence with the mesh for the Fermi surface wasn't checked. With an eighth of the points on the mesh for the Fermi surface, the resistivity comes out within 1%, and the wire's differs by 1%. The full mesh's density of states is within 3% of the converged one. The phonons' own mesh wasn't refined. The phonons were calculated directly at none of the wavevectors that would double the primitive cell, so an instability there could be missed.", "The remaining notes are on the crystal's structure and ground state.", "The crystal lies 36 meV per atom above another structure of this formula, one from Alexandria in space group P2_13."]}, "run_times": {"this_property": ["PBEsol single point, 2 runs (6 atoms): 6 s (72 k-points) and 14 s (800 k-points) on 4 vCPUs (Intel Xeon).", "PBEsol relaxation (6 atoms, 400 k-points, 5 steps): 20 s on 4 vCPUs (Intel Xeon).", "PBEsol+SOC DFPT electron–phonon coupling with its ground state, Boltzmann resistivity and Eliashberg equations (6 atoms, 243 k-points, 9-point q-mesh, 4,608-point fine k- and q-mesh): 45 min on 60 vCPUs (Intel Xeon).", "Together these used 45 vCPU-hours."]}}